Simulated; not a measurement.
{"formula": "NbMnNi14", "space_group": "P4/mmm", "property": "plasma frequency and Fermi velocity", "method": {"name": "r²SCAN", "program": "The DFT code and BoltzTraP2 26.3.1", "known_error": "In our tests on 28 metals, its plasma frequencies missed the measured ones by 13% in the median and were mostly too high, most of all in the magnets Fe and FeSn, at 1.7 and 2.6 times the measured."}, "notes": ["BoltzTraP2 interpolated the bands from 735 irreducible k-points. The sums over the Fermi surface are at 300 K, without spin–orbit coupling. The plasma frequency is Drude's, unscreened. All electrons are taken to have one mean free path λ, which isn't calculated. Correlations that make electrons heavier are left out.", "These are the figures of the magnetic order that is given, and can change much with that order.", "The remaining notes are on the crystal's structure and ground state.", "r²SCAN can give a metal moments that are too large, or that the real one lacks, and can choose the wrong order."], "values": {"plasma_frequency_eV": 3.23, "rms_fermi_velocity_1e5_m_per_s": 2.01, "resistivity_times_mean_free_path_1e-16_ohm_m2": 13.1, "lowest_plasma_frequency_eV": 2.5, "highest_plasma_frequency_eV": 3.55, "resistivity_times_mean_free_path_along_best_axis_1e-16_ohm_m2": 11.6, "resistivity_times_mean_free_path_along_worst_axis_1e-16_ohm_m2": 17.6, "spin_polarisation_of_current_percent": 47}, "structure": {"cell": {"a": 5.012, "c": 7.073}, "sites": [["Nb", "1a", 0, 0, 0], ["Mn", "1c", 0.5, 0.5, 0], ["Ni", "1b", 0, 0, 0.5], ["Ni", "1d", 0.5, 0.5, 0.5], ["Ni", "2e", 0, 0.5, 0.5], ["Ni", "2f", 0, 0.5, 0], ["Ni", "8r", 0.2516, 0.2516, 0.2583]], "relaxed_in": "r²SCAN", "starting_structure": "a calculated one from the Alexandria database"}, "ground_state": {"method": "r²SCAN", "program": "dft", "energy_above_hull_meV_per_atom": 45, "magnetic_order": "ferromagnetic"}, "notes_on_the_results": {"notes": ["The plasma frequency is 3.55 eV in the ab plane and 2.50 along c, with a root mean square of 3.23.", "The resistivity times λ is 11.6 × 10⁻¹⁶ Ω m² in the ab plane and 17.6 along c, with a harmonic mean of 13.1.", "The mean plasma frequency is 2.77 eV for the majority spin and 1.66 eV for the minority spin, which add in squares. In these sums the two spins have 0.18 and 0.93 states per eV and atom, with root-mean-square velocities of 4.30 and 1.13 × 10⁵ m/s. With one relaxation time, the current's spin polarisation is 47%, in favour of the majority spin."]}, "run_times": {"this_property": ["r²SCAN single point with band energies, 13 runs (16 atoms, 1,210 k-points, spin-polarised): from 34 s (bands at 126 k-points) to 2.4 min (bands at 160 k-points) on 16 vCPUs, summing to 19 min.", "BoltzTraP2, band interpolation and Boltzmann transport, 4 runs (16 atoms): from 6 s (24 bands, 50 irreducible k-points) to 11 s (25 bands, 735 irreducible k-points) on 4 vCPUs (Intel Xeon), summing to 30 s.", "Together these used 5.0 vCPU-hours."]}}